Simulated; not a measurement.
{"formula": "RbGa(SeO3)(SeO4)", "space_group": "R-3m", "property": "spin–orbit splittings at the band edges", "method": {"name": "r²SCAN with spin–orbit coupling", "program": "dft", "known_error": "In our tests on 11 semiconductors with no atom heavier than tellurium, r²SCAN's split-off energies were typically 5% under the measured ones (in Carrier and Wei, arXiv:cond-mat/0403409), while its gaps are usually too narrow, and its spin splittings have had only one test against measurement (Sakano et al., arXiv:1205.3005)."}, "notes": ["The bands, and so the gap, were made self-consistent with spin–orbit coupling, with no atom moved.", "The crystal has an inversion, which with time reversal keeps every level twofold, so no band's spins are split.", "The remaining notes are on the crystal's structure and ground state.", "The gap in r²SCAN is typically 20 to 30% too narrow, by our tests."], "structure": {"cell": {"a": 5.371, "c": 41.236}, "sites": [["Rb", "3a", 0, 0, 0], ["Rb", "3b", 0, 0, 0.5], ["Ga", "6c", 0, 0, 0.0987], ["Se", "6c", 0, 0, 0.2294], ["Se", "6c", 0, 0, 0.386], ["O", "6c", 0, 0, 0.3469], ["O", "18h", 0.1609, 0.8391, 0.7906], ["O", "18h", 0.1658, 0.8342, 0.0659]], "relaxed_in": "r²SCAN", "starting_structure": "a guess, made by putting other elements into another crystal's structure, and relaxing or resizing it with learned potentials"}, "values": {"r²SCAN_gap_without_the_coupling_eV": 3.25, "r²SCAN_gap_with_the_coupling_eV": 3.25, "valence_top_at": "Γ", "conduction_bottom_at": "Γ", "valence_spin_splitting_meV": 0, "valence_spin_splitting_coefficient_α_eV_Å": 0, "conduction_spin_splitting_meV": 0, "conduction_spin_splitting_coefficient_α_eV_Å": 0}, "ground_state": {"method": "r²SCAN", "program": "dft", "energy_above_hull_meV_per_atom": 7, "magnetic_order": "none"}, "notes_on_the_results": {"notes": ["Without the coupling, neither edge is a threefold level that lies clear of the other bands, so no split-off energy is given."]}, "run_times": {"this_property": ["r²SCAN+SOC single point with band energies (22 atoms, 49 k-points, with a search for the band edges over many further k-points): 10 s on 16 vCPUs (AMD EPYC)."]}}